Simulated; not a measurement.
{"formula": "Cs10O3I4", "space_group": "I4/mmm", "property": "relaxed structure and formation energy", "method": {"name": "r²SCAN+rVV10", "program": "dft"}, "notes": ["The values with spin–orbit coupling rest on a further run, with no atom moved. All the others leave it out.", "The hull is built from a list of measured and predicted phases of these elements, in the same method. Most of those were relaxed by a learned potential and then loosely by DFT, which in a few left the potential's cell as it was.", "A label such as Cs1 counts that element's sites, in the structure's order.", "The formation energy is relative to bcc Cs, O₂ molecules and solid I₂.", "Our list of phases has no other structure of this formula, so none was compared."], "caution": "Some of these results are doubtful; see the notes after them.", "structure": {"cell": {"a": 5.799, "c": 41.909}, "sites": [["Cs", "4c", 0, 0.5, 0], ["Cs", "4e", 0, 0, 0.069], ["Cs", "4e", 0, 0, 0.2054], ["Cs", "8g", 0, 0.5, 0.1361], ["O", "2a", 0, 0, 0], ["O", "4e", 0, 0, 0.1403], ["I", "4e", 0, 0, 0.3006], ["I", "4e", 0, 0, 0.4329]], "relaxed_in": "r²SCAN+rVV10", "before_relaxation": {"source": "a guess, made by putting other elements into a known structure and scaling its cell", "space_group": "I4/mmm", "cell": {"a": 5.963, "c": 43.401}, "sites": [["Cs", "4c", 0, 0.5, 0], ["Cs", "4e", 0, 0, 0.0691], ["Cs", "4e", 0, 0, 0.2044], ["Cs", "8g", 0, 0.5, 0.1376], ["O", "2a", 0, 0, 0], ["O", "4e", 0, 0, 0.1388], ["I", "4e", 0, 0, 0.298], ["I", "4e", 0, 0, 0.4316]]}}, "values": {"formation_energy_eV_per_atom": -1.483, "energy_above_hull_meV_per_atom": 56, "cohesive_energy_eV_per_atom": 2.79, "band_gap_eV": 1.03, "gap_is_direct": true, "least_direct_gap_eV": 1.03, "density_g_per_cm3": 4.44, "volume_Å3_per_atom": 41.45, "magnetic_order": "none", "formation_energy_with_spin_orbit_eV_per_atom": -1.478, "band_gap_with_spin_orbit_eV": 1.03, "least_direct_gap_with_spin_orbit_eV": 1.03, "dimensions_of_bonding": 3, "is_polar": false, "nearest_neighbours_Å": {"Cs–O": 2.73, "Cs–I": 3.93}, "neighbours": {"Cs1": "2 O at 2.90 Å (180° apart) and 4 I at 4.04 Å [CsO₂I₄ octahedron]", "Cs2 and Cs4": "2 O at 2.89 to 2.99 Å (173 to 180° apart), 8 Cs at 4.04 to 4.10 Å and 4 I at 3.93 to 4.10 Å [CsO₂I₄ octahedron, angles 87 to 95°]", "Cs3": "1 O at 2.73 Å, 5 I (1 at 3.99 and 4 at 4.11 Å) and 4 Cs at 4.10 Å [CsOI₅ octahedron, uneven bonds, angles 86 to 94°]", "O1 and O2": "6 Cs at 2.73 to 2.99 Å", "I1": "9 Cs (4 at 3.93, 1 at 3.99 and 4 at 4.11 Å)", "I2": "12 Cs (4 at 4.04, 4 at 4.09 and 4 at 4.10 Å)"}, "lowest_mixture_of_other_formulas": [{"formula": "Cs3OI", "space_group": "P6_3/mmc", "share_of_atoms": 0.882, "formation_energy_eV_per_atom": -1.504, "structure_is_from": "the Materials Project"}, {"formula": "CsI", "space_group": "Pm-3m", "share_of_atoms": 0.118, "formation_energy_eV_per_atom": -1.802, "structure_is_from": "the Materials Project"}], "energy_above_that_mixture_meV_per_atom": 56}, "notes_on_the_results": {"notes": ["DFT reaches this structure both by itself and after a learned potential has taken the relaxation's first steps. No distortion of lower symmetry was looked for, except any that an order of spins or orbitals brings, so the crystal may be unstable against one.", "No moments survive from a start with parallel spins.", "The band gap is direct, at Γ.", "At its size, the gap in r²SCAN+rVV10 is typically 20 to 40% too narrow, by our tests, and can be under half the real one."], "on_the_method": {"known_error": "On compounds with a large volume per atom in our tests, it missed measured formation enthalpies by 0.06 eV per atom and volumes by 1.7% on average. Its competing phases and elements may have used any of our builds. Put on one zero, their energies agreed within 0.13 meV per atom in nine of ten, but about one magnetic run in fifty ended in another state."}}, "run_times": {"relaxation_and_ground_state": ["The learned potential PET-MAD, first guess at the structure, which DFT may not use (17 atoms): 8 s on 4 vCPUs (Intel Xeon).", "r²SCAN+rVV10 single point, 3 runs (17 atoms, 25 k-points): from 18 s to 40 s (spin-polarised) on 4 vCPUs (Intel Xeon), summing to 96 s.", "r²SCAN+rVV10 relaxation, 3 runs (17 atoms): from 15 s (81 k-points, 2 steps) to 23 s (25 k-points, 5 steps) on 16 vCPUs (Intel Xeon), summing to 60 s.", "r²SCAN+rVV10 single point with band energies (17 atoms, 25 k-points, bands at 34 k-points): 8 s on 16 vCPUs (AMD EPYC).", "r²SCAN+rVV10 single point with band energies, 3 runs (17 atoms, 25 k-points): from 19 s (bands at 4 k-points) to 27 s (bands at 8 k-points) on 4 vCPUs (Intel Xeon), summing to 67 s.", "r²SCAN+rVV10+SOC single point with band energies (17 atoms, 25 k-points, bands at 8 k-points): 30 s on 16 vCPUs (Intel Xeon).", "Together these used 38 vCPU-minutes."]}}